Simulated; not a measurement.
{"series": "Core levels after adsorption of pyrrole on hydroxylated SiO₂", "what_changes": "its form and face", "about": "These values are gathered from the members' own records, and the series may have further members that aren't given here. A pair of members is compared in the methods that have both. The methods disagree on it if two put it in opposite orders, each by more than any stated margin, and it's otherwise too close to tell if one is within that margin. Signs are counted likewise. A percentage is null where the mean size is within the margin. Agreement between methods doesn't show that they're right.", "quantities": [{"quantity": "N 1s binding energy from the clean face's vacuum level, in eV", "methods_and_checks": ["Plane-wave PAW DFT in VASP 6.6.1, as the difference of total energies with and without a core hole, corrected on a surface for the hole's periodic images. Each functional takes the same structure, which r²SCAN+rVV10 in our DFT code relaxed, mostly from a learned potential's proposal. Each element's binding energies are tied to one measured line, so the functionals' agreement on their size shows little, and it's their changes between members that test them. The runs have a frozen core, and on our test molecules r²SCAN's 2p shifts of Al, Si, P and S were on average 6 to 7% larger than all-electron PySCF's, by up to 0.6 eV, and some metals' were off by as large a share or more. A small shift whose initial- and final-state parts nearly cancel can be off by a larger one. A member with unlike atoms of an element gives the sort that its note names. Unless the quantity names an element, that atom can be of another element from one member to the next, as the one that binds comes first. Outside metals each face has its own zero, its vacuum level, so a change of binding energy between faces includes that of their potentials, and spectra wouldn't show it as it stands. Members can differ in their site and coverage, and their own records have the known errors."], "members": [{"member": "α-cristobalite SiO₂(101) with 4.9 single silanols per nm²", "note": "1s of N in pyrrole (which has no bond to the surface), bonded to H and 2 C; its sort is unchecked against measurements", "r²SCAN": 405.7, "HSE06": 405.74, "PBEsol": 405.73}, {"member": "amorphous SiO₂ with 4.1 OH per nm²", "note": "1s of N in pyrrole (which has no bond to the surface), bonded to H and 2 C; its sort is unchecked against measurements", "r²SCAN": 405.57, "HSE06": 405.58, "PBEsol": 405.57}], "agreement": {"margin": 0.1, "all methods": {"on_each_member's_sign": {"agree": 2, "disagree": 0}, "on_each_pair's_order": {"agree": 1, "disagree": 0}}, "HSE06 against r²SCAN": {"on_each_member's_sign": {"agree": 2, "disagree": 0}, "on_each_pair's_order": {"agree": 1, "disagree": 0}, "mean_difference": 0.025, "mean_absolute_difference_as_percent_of_the_mean_size": 0.0, "mean_absolute_difference_in_changes_between_members_as_percent_of_their_mean_size": 23.1}, "PBEsol against r²SCAN": {"on_each_member's_sign": {"agree": 2, "disagree": 0}, "on_each_pair's_order": {"agree": 1, "disagree": 0}, "mean_difference": 0.015, "mean_absolute_difference_as_percent_of_the_mean_size": 0.0, "mean_absolute_difference_in_changes_between_members_as_percent_of_their_mean_size": 23.1}}}, {"quantity": "shift from free pyrrole's N bonded to H and 2 C, in eV", "methods_and_checks": ["Plane-wave PAW DFT in VASP 6.6.1, as the difference of total energies with and without a core hole, corrected on a surface for the hole's periodic images. Each functional takes the same structure, which r²SCAN+rVV10 in our DFT code relaxed, mostly from a learned potential's proposal. Each element's binding energies are tied to one measured line, so the functionals' agreement on their size shows little, and it's their changes between members that test them. The runs have a frozen core, and on our test molecules r²SCAN's 2p shifts of Al, Si, P and S were on average 6 to 7% larger than all-electron PySCF's, by up to 0.6 eV, and some metals' were off by as large a share or more. A small shift whose initial- and final-state parts nearly cancel can be off by a larger one. A member with unlike atoms of an element gives the sort that its note names. Unless the quantity names an element, that atom can be of another element from one member to the next, as the one that binds comes first. Outside metals each face has its own zero, its vacuum level, so a change of binding energy between faces includes that of their potentials, and spectra wouldn't show it as it stands. Members can differ in their site and coverage, and their own records have the known errors."], "members": [{"member": "α-cristobalite SiO₂(101) with 4.9 single silanols per nm²", "note": "1s of N in pyrrole (which has no bond to the surface), bonded to H and 2 C; counted from free pyrrole's N bonded to H and 2 C; its sort is unchecked against measurements", "r²SCAN": -0.47, "HSE06": -0.45, "PBEsol": -0.51}, {"member": "amorphous SiO₂ with 4.1 OH per nm²", "note": "1s of N in pyrrole (which has no bond to the surface), bonded to H and 2 C; counted from free pyrrole's N bonded to H and 2 C; its sort is unchecked against measurements", "r²SCAN": -0.6, "HSE06": -0.6, "PBEsol": -0.67}], "agreement": {"margin": 0.1, "all methods": {"on_each_member's_sign": {"agree": 2, "disagree": 0}, "on_each_pair's_order": {"agree": 1, "disagree": 0}}, "HSE06 against r²SCAN": {"on_each_member's_sign": {"agree": 2, "disagree": 0}, "on_each_pair's_order": {"agree": 1, "disagree": 0}, "mean_difference": 0.01, "mean_absolute_difference_as_percent_of_the_mean_size": 1.9, "mean_absolute_difference_in_changes_between_members_as_percent_of_their_mean_size": 15.4}, "PBEsol against r²SCAN": {"on_each_member's_sign": {"agree": 2, "disagree": 0}, "on_each_pair's_order": {"agree": 1, "disagree": 0}, "mean_difference": -0.055, "mean_absolute_difference_as_percent_of_the_mean_size": 10.3, "mean_absolute_difference_in_changes_between_members_as_percent_of_their_mean_size": 23.1}}}, {"quantity": "C 1s binding energy from the clean face's vacuum level, in eV", "methods_and_checks": ["Plane-wave PAW DFT in VASP 6.6.1, as the difference of total energies with and without a core hole, corrected on a surface for the hole's periodic images. Each functional takes the same structure, which r²SCAN+rVV10 in our DFT code relaxed, mostly from a learned potential's proposal. Each element's binding energies are tied to one measured line, so the functionals' agreement on their size shows little, and it's their changes between members that test them. The runs have a frozen core, and on our test molecules r²SCAN's 2p shifts of Al, Si, P and S were on average 6 to 7% larger than all-electron PySCF's, by up to 0.6 eV, and some metals' were off by as large a share or more. A small shift whose initial- and final-state parts nearly cancel can be off by a larger one. A member with unlike atoms of an element gives the sort that its note names. Unless the quantity names an element, that atom can be of another element from one member to the next, as the one that binds comes first. Outside metals each face has its own zero, its vacuum level, so a change of binding energy between faces includes that of their potentials, and spectra wouldn't show it as it stands. Members can differ in their site and coverage, and their own records have the known errors."], "members": [{"member": "α-cristobalite SiO₂(101) with 4.9 single silanols per nm²", "note": "1s of C in pyrrole (which has no bond to the surface), bonded to H, N and C; its sort is unchecked against measurements", "r²SCAN": 290.63, "HSE06": 290.68, "PBEsol": 290.68}, {"member": "amorphous SiO₂ with 4.1 OH per nm²", "note": "1s of C in pyrrole (which has no bond to the surface), bonded to H, N and C; its sort is unchecked against measurements", "r²SCAN": 290.36, "HSE06": 290.41, "PBEsol": 290.38}], "agreement": {"margin": 0.1, "all methods": {"on_each_member's_sign": {"agree": 2, "disagree": 0}, "on_each_pair's_order": {"agree": 1, "disagree": 0}}, "HSE06 against r²SCAN": {"on_each_member's_sign": {"agree": 2, "disagree": 0}, "on_each_pair's_order": {"agree": 1, "disagree": 0}, "mean_difference": 0.05, "mean_absolute_difference_as_percent_of_the_mean_size": 0.0, "mean_absolute_difference_in_changes_between_members_as_percent_of_their_mean_size": 0.0}, "PBEsol against r²SCAN": {"on_each_member's_sign": {"agree": 2, "disagree": 0}, "on_each_pair's_order": {"agree": 1, "disagree": 0}, "mean_difference": 0.035, "mean_absolute_difference_as_percent_of_the_mean_size": 0.0, "mean_absolute_difference_in_changes_between_members_as_percent_of_their_mean_size": 11.1}}}, {"quantity": "shift from free pyrrole's C bonded to H, N and C, in eV", "methods_and_checks": ["Plane-wave PAW DFT in VASP 6.6.1, as the difference of total energies with and without a core hole, corrected on a surface for the hole's periodic images. Each functional takes the same structure, which r²SCAN+rVV10 in our DFT code relaxed, mostly from a learned potential's proposal. Each element's binding energies are tied to one measured line, so the functionals' agreement on their size shows little, and it's their changes between members that test them. The runs have a frozen core, and on our test molecules r²SCAN's 2p shifts of Al, Si, P and S were on average 6 to 7% larger than all-electron PySCF's, by up to 0.6 eV, and some metals' were off by as large a share or more. A small shift whose initial- and final-state parts nearly cancel can be off by a larger one. A member with unlike atoms of an element gives the sort that its note names. Unless the quantity names an element, that atom can be of another element from one member to the next, as the one that binds comes first. Outside metals each face has its own zero, its vacuum level, so a change of binding energy between faces includes that of their potentials, and spectra wouldn't show it as it stands. Members can differ in their site and coverage, and their own records have the known errors."], "members": [{"member": "α-cristobalite SiO₂(101) with 4.9 single silanols per nm²", "note": "1s of C in pyrrole (which has no bond to the surface), bonded to H, N and C; counted from free pyrrole's C bonded to H, N and C; its sort is unchecked against measurements", "r²SCAN": -0.13, "HSE06": -0.13, "PBEsol": -0.16}, {"member": "amorphous SiO₂ with 4.1 OH per nm²", "note": "1s of C in pyrrole (which has no bond to the surface), bonded to H, N and C; counted from free pyrrole's C bonded to H, N and C; its sort is unchecked against measurements", "r²SCAN": -0.4, "HSE06": -0.4, "PBEsol": -0.47}], "agreement": {"margin": 0.1, "all methods": {"on_each_member's_sign": {"agree": 2, "disagree": 0}, "on_each_pair's_order": {"agree": 1, "disagree": 0}}, "HSE06 against r²SCAN": {"on_each_member's_sign": {"agree": 2, "disagree": 0}, "on_each_pair's_order": {"agree": 1, "disagree": 0}, "mean_difference": 0.0, "mean_absolute_difference_as_percent_of_the_mean_size": 0.0, "mean_absolute_difference_in_changes_between_members_as_percent_of_their_mean_size": 0.0}, "PBEsol against r²SCAN": {"on_each_member's_sign": {"agree": 2, "disagree": 0}, "on_each_pair's_order": {"agree": 1, "disagree": 0}, "mean_difference": -0.05, "mean_absolute_difference_as_percent_of_the_mean_size": 18.9, "mean_absolute_difference_in_changes_between_members_as_percent_of_their_mean_size": 14.8}}}, {"quantity": "shift from free pyrrole's C bonded to H and 2 C, in eV", "methods_and_checks": ["Plane-wave PAW DFT in VASP 6.6.1, as the difference of total energies with and without a core hole, corrected on a surface for the hole's periodic images. Each functional takes the same structure, which r²SCAN+rVV10 in our DFT code relaxed, mostly from a learned potential's proposal. Each element's binding energies are tied to one measured line, so the functionals' agreement on their size shows little, and it's their changes between members that test them. The runs have a frozen core, and on our test molecules r²SCAN's 2p shifts of Al, Si, P and S were on average 6 to 7% larger than all-electron PySCF's, by up to 0.6 eV, and some metals' were off by as large a share or more. A small shift whose initial- and final-state parts nearly cancel can be off by a larger one. A member with unlike atoms of an element gives the sort that its note names. Unless the quantity names an element, that atom can be of another element from one member to the next, as the one that binds comes first. Outside metals each face has its own zero, its vacuum level, so a change of binding energy between faces includes that of their potentials, and spectra wouldn't show it as it stands. Members can differ in their site and coverage, and their own records have the known errors."], "members": [{"member": "α-cristobalite SiO₂(101) with 4.9 single silanols per nm²", "note": "1s of C in pyrrole (which has no bond to the surface), bonded to H and 2 C; counted from free pyrrole's C bonded to H and 2 C; its sort is unchecked against measurements", "r²SCAN": 0.0, "HSE06": 0.0, "PBEsol": -0.03}, {"member": "amorphous SiO₂ with 4.1 OH per nm²", "note": "1s of C in pyrrole (which has no bond to the surface), bonded to H and 2 C; counted from free pyrrole's C bonded to H and 2 C; its sort is unchecked against measurements", "r²SCAN": -0.35, "HSE06": -0.36, "PBEsol": -0.41}], "agreement": {"margin": 0.1, "all methods": {"on_each_member's_sign": {"agree": 1, "disagree": 0, "too_close_to_tell": 1}, "on_each_pair's_order": {"agree": 1, "disagree": 0}}, "HSE06 against r²SCAN": {"on_each_member's_sign": {"agree": 1, "disagree": 0, "too_close_to_tell": 1}, "on_each_pair's_order": {"agree": 1, "disagree": 0}, "mean_difference": -0.005, "mean_absolute_difference_as_percent_of_the_mean_size": 2.9, "mean_absolute_difference_in_changes_between_members_as_percent_of_their_mean_size": 2.9}, "PBEsol against r²SCAN": {"on_each_member's_sign": {"agree": 1, "disagree": 0, "too_close_to_tell": 1}, "on_each_pair's_order": {"agree": 1, "disagree": 0}, "mean_difference": -0.045, "mean_absolute_difference_as_percent_of_the_mean_size": 25.7, "mean_absolute_difference_in_changes_between_members_as_percent_of_their_mean_size": 8.6}}}]}